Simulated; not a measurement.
{"formula": "YScMg", "space_group": "Cmcm", "property": "optical response and colour of a metal", "method": {"name": "r²SCAN", "program": "dft", "known_error": "In our tests on 21 metals, its reflectance near 633 nm missed the measured one by 4 percentage points in the median, but by 19 to 28 in copper, TiN and AuAl₂, and in an earlier test by 38 in VN."}, "notes": ["The spectrum is that of independent particles, without local fields or spin–orbit coupling. The free electrons' damping isn't calculated, but taken as 0.1 eV. The transitions between bands are smeared by 0.1 eV, and their lifetimes, which would smooth peaks and dips, are left out.", "A reflectance is a flat surface's at normal incidence, and the colour is that of its mirror reflection in daylight. They and ε are means over polarisations. The film is free-standing and has that mean ε, and the sunlight is AM1.5G. The sphere is far smaller than the wavelength, and a value for a range is a mean over photon energy.", "These are the figures of the magnetic order that is given, and can change much with that order. The plasma energy and colour can be far off if the moments are false.", "The lowest plasmon is taken as the first energy at which ε₁ rises through zero with an ε₂ under 2, or under 5 if that zero is sharp. The strongest peak of energy loss can lie far higher. Over 8 eV ε₁ often grazes zero, so the plasmon can be many eV wide, and another zero could have counted. Its energy hasn't been tested against measurement."], "caution": "The crystal's structure or ground state is in some doubt; see the notes after the results.", "values": {"unscreened_plasma_energy_of_free_electrons_eV": 2.69, "least_unscreened_plasma_energy_over_polarisations_eV": 1.68, "polarisation_of_plasmon_and_onset": "along c", "lowest_plasmon_eV": 11.65, "interband_onset_eV": null, "reflectance_percent": {"450 nm": 56, "550 nm": 58, "633 nm": 57, "650 nm": 56}, "permittivity_at_633_nm": {"ε1": -2.4, "ε2": 21}, "interband_ε2": {"0.5 eV": 44, "0.75 eV": 37, "1 eV": 30, "1.25 eV": 24, "1.5 eV": 23, "2 eV": 21, "3 eV": 8.0, "5 eV": 4.0}, "plasmonic_quality_−ε1/ε2_at_633_nm": 0.11, "colour_CIELAB": {"L*": 81, "a*": -2, "b*": 2, "C*": 3}, "sunlight_absorbed_by_an_opaque_piece_percent": 43, "daylight_through_a_10_nm_film_percent": 25, "width_of_hyperbolic_range_eV": 0.0, "absorption_of_a_small_sphere_in_water_um2_per_um3": {"400 to 700 nm": 21, "700 to 1350 nm": 5.9}, "mean_interband_ε2_from_800_to_2500_nm": 31}, "structure": {"cell": {"a": 3.535, "b": 16.68, "c": 5.445}, "sites": [["Y", "4c", 0, 0.096, 0.25], ["Sc", "4c", 0, 0.7715, 0.25], ["Mg", "4c", 0, 0.4288, 0.25]], "relaxed_in": "r²SCAN", "starting_structure": "a calculated one from the Alexandria database"}, "ground_state": {"method": "r²SCAN", "program": "dft", "energy_above_hull_meV_per_atom": 35, "magnetic_order": "ferromagnetic"}, "notes_on_the_results": {"notes": ["The free electrons' plasma energy is 2.69 eV (2.9 along a, 1.7 along b and 3.2 along c). The plasmon is given for light polarised along c, where the crystal conducts best. That polarisation's ε₁ first rises through zero at 1.24 eV, but with an ε₂ of 20 that is too damped to count as a plasmon. The lowest zero that is sharp, or has little loss, is the plasmon at 11.65 eV.", "For light polarised along c, the ε₂ of the transitions between bands is already over 1 at 0.3 eV, the lowest energy that is looked at, so no onset is given. A clear window, in which it stays under 1 just above the plasmon, is looked for only where the plasmon lies under 5 eV.", "At 633 nm, depending on the polarisation, it reflects 59% along a, 56% along b and 56% along c, a contrast of 3 points.", "The absorption of a small sphere of it in water has no strong, clear peak between 0.5 and 5 eV, but rises to 87 μm² per μm³ by 5 eV. The sphere's plasmon needs ε₁ near −3.5 and a small ε₂.", "From 0.3 eV, the lowest energy that is looked at, to 1.24 eV, ε₁ is negative for one polarisation and positive for another, and that is the widest of several such stretches. But to count as hyperbolic it has to be larger in size than ε₂ in both, and no such range is 0.05 eV wide. Within that stretch it comes nearest at 0.45 eV, where ε is −24 + 44i along a, 26 + 50i along b and −18 + 60i along c.", "The remaining notes are on the crystal's structure and ground state.", "DFT often gives a metal weak moments that the real one lacks, so this one's may not be real."]}, "run_times": {"this_property": ["r²SCAN single point with independent-particle optics (6 atoms, 560 k-points, 280-point k-mesh for the optics, 99 bands, k·p interpolation between the k-points, spin-polarised): 2.9 min on 4 vCPUs (Intel Xeon)."]}}